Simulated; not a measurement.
{"formula": "Pd5AgTe", "space_group": "P4/mmm", "property": "electric field gradients and quadrupole couplings", "method": {"name": "r²SCAN", "program": "our DFT code", "known_error": "In our tests on 74 crystals, 83 quadrupole couplings of various elements lay typically 10% from the measured ones, and within 25% four times in five, though small ones can be far off."}, "notes": ["The gradients are for atoms at rest. Vzz is the tensor's principal value of largest size. A coupling is the size of eQVzz/h, for the isotope's tabulated quadrupole moment Q (Stone, IAEA, INDC(NDS)-0833, 2021). A site's number counts its element's sites in the structure's order.", "Spin–orbit coupling is left out, which can move the gradients at and beside Te. In our tests it moved some heavy elements' by next to nothing, and Bi's in Bi₂Se₃ by over half."], "caution": "Some of these results are doubtful; see the notes after them.", "values": {"sites": {"Pd1": {"Vzz_1e21_V_per_m2": -0.55, "asymmetry": 0.0, "Vzz_axis": "along c", "isotope": "105Pd", "quadrupole_coupling_size_MHz": 8.74, "highest_NQR_line_MHz": 2.62}, "Pd2": {"Vzz_1e21_V_per_m2": -3.91, "asymmetry": 0.79, "Vzz_axis": "at right angles to c", "isotope": "105Pd", "quadrupole_coupling_size_MHz": 62.4, "highest_NQR_line_MHz": 17.1}, "Ag": {"Vzz_1e21_V_per_m2": 0.66, "asymmetry": 0.0}, "Te": {"Vzz_1e21_V_per_m2": null}}}, "structure": {"cell": {"a": 4.027, "c": 7.407}, "sites": [["Pd", "1a", 0, 0, 0], ["Pd", "4i", 0, 0.5, 0.2669], ["Ag", "1c", 0.5, 0.5, 0], ["Te", "1b", 0, 0, 0.5]], "relaxed_in": "r²SCAN", "starting_structure": "a calculated one from the Alexandria database"}, "ground_state": {"method": "r²SCAN", "program": "our DFT code", "energy_above_hull_meV_per_atom": 3, "magnetic_order": "none"}, "notes_on_the_results": {"notes": ["In 10²¹ V/m², Vzz comes out as −2.73 (asymmetry 0.00) at Te. That isn't given as a value, since it changes much with the k-points.", "At Pd1, a coarser mesh of k-points changes the gradient by 8%.", "By Löwdin's projections, Pd1's d orbitals hold 9.45 electrons, and dxy + dx²−y² − (dxz + dyz)/2 − dz² is −0.01, with z along the axis of Vzz; Pd2's d orbitals hold 9.40 electrons, and dxy + dx²−y² − (dxz + dyz)/2 − dz² is −0.13, with z along the axis of Vzz. These counts move charge from anions to cations, so they compare only between sites with like neighbours, and to about 0.03 electron. A positive imbalance makes Vzz more positive, but uneven p orbitals, which aren't counted, often outweigh it.", "The gradient at Pd1 and Pd2 is what is left of large parts that cancel. In our repeats of gradients over 0.3 × 10²¹ V/m² that passed our other checks, our DFT code's and VASP's sizes differed by over a quarter at 3 of 36 sites of Pd and 12 of 55 of Pt.", "At Ag, a coarser mesh of k-points may change the gradient by up to a quarter, or by 0.04 × 10²¹ V/m² where it is small."]}, "run_times": {"this_property": ["Our DFT code, r²SCAN single point with electric field gradients (7 atoms, 3,200 k-points): 12 s on 16 vCPUs (AMD EPYC).", "Our DFT code, r²SCAN single point with electric field gradients (7 atoms, 1,452 k-points): 23 s on 4 vCPUs (AMD EPYC).", "Our DFT code, r²SCAN single point (7 atoms, 720 k-points): 25 s on 4 vCPUs (AMD EPYC).", "Together these used 6.4 vCPU-minutes."]}}